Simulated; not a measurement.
{"formula": "BiRhSbO6", "space_group": "P-31c", "property": "orbital make-up of the electronic states", "method": {"name": "r²SCAN, with Löwdin's projections of the states", "program": "our DFT code", "known_error": "In our tests on 61 crystals, our DFT code and VASP agreed within 0.05 eV on a centre and 1 point on a share nine times in ten, but another choice of orbitals often changes a share by 10 to 60% of itself, and typically moves a centre by 0.1 eV, or by 0.3 for an early metal's d and 0.7 for a metal's p."}, "notes": ["Our DFT code projects the states on free atoms' orbitals, made orthogonal by Löwdin's method, and our own script averages over energy, so counts and shares are approximate.", "A shell's centre is the mean energy of the middle 80% of its filled states, over all its element's atoms, and its marks are the means around their 10% and 90% points. Its count includes its share of the bonds, so a formally empty shell has one too.", "What a shell has below the lowest energy that is counted, as in the 2s bands of N, O and F, is left out, so its count can be short.", "Energies are from the Fermi level, and states are counted down to −12 eV, or −17 for Bi 6s and Sb 5s. A shell may have gaps between its marks, so its centre is a mean and needn't be a level. Weight in a distant band can pull a mark far out, and the centre too.", "Densities of states are of both spins, and are converged to about 5%, except beside narrow peaks and in dips. Those at the Fermi level are averaged over about 0.1 eV, so beside a steep edge they take in its tail.", "The rest of the states lies in shells that aren't named, such as most elements' outer s, or in no orbital, as between the atoms. Most metals' empty p shells aren't projected on, so their neighbours' counts and shares take in part of that weight.", "These states are calculated without spin–orbit coupling, which would split Bi 6p and Sb 5p.", "The remaining notes are on the crystal's structure and ground state.", "Without a U, r²SCAN can turn an insulating oxide or halide with moments into a metal.", "The magnetic orders were compared without spin–orbit coupling, which is strong on Rh, and can change which is lowest.", "r²SCAN can give a metal moments that are too large, or that the real one lacks, and can choose the wrong order."], "structure": {"cell": {"a": 5.246, "c": 9.858}, "sites": [["Bi", "2b", 0, 0, 0], ["Rh", "2c", "1/3", "2/3", 0.25], ["Sb", "2d", "2/3", "1/3", 0.25], ["O", "12i", 0.0007, 0.366, 0.1395]], "relaxed_in": "r²SCAN", "starting_structure": "a calculated one from the Alexandria database"}, "values": {"filled_shells": {"Bi 6s": {"electrons_per_atom": 1.8, "centre_eV": -8.79, "lower_mark_eV": -10.7, "upper_mark_eV": -1.4}, "Bi 6p": {"electrons_per_atom": 1.2, "centre_eV": -4.76, "lower_mark_eV": -6.9, "upper_mark_eV": -2.0}, "Rh 4d": {"electrons_per_atom": 7.0, "centre_eV": -3.08, "lower_mark_eV": -6.3, "upper_mark_eV": -0.3}, "Sb 5s": {"electrons_per_atom": 0.7, "centre_eV": -8.49, "lower_mark_eV": -10.0, "upper_mark_eV": -3.9}, "Sb 5p": {"electrons_per_atom": 1.0, "centre_eV": -5.59, "lower_mark_eV": -6.7, "upper_mark_eV": -2.7}, "O 2p": {"electrons_per_atom": 4.9, "centre_eV": -3.69, "lower_mark_eV": -6.8, "upper_mark_eV": -1.3}}, "states_at_the_fermi_level_per_eV_per_atom": 0.5, "mean_states_per_eV_per_atom_in_ranges_from_the_fermi_level": {"−1.5 to 0 eV": 0.45, "−0.3 to 0 eV": 0.57, "0 to 0.3 eV": 0.31, "0 to 1.5 eV": 0.075}, "shares_at_the_fermi_level_percent": {"Rh 4d": 50, "O 2p": 44, "Bi 6s": 2, "Bi 6p": 1, "Sb 5p": 1, "the rest": 2}, "states_at_the_fermi_level_per_eV_per_atom_of_its_element": {"Bi 6s": 0.086, "Bi 6p": 0.046, "Rh 4d": 2.27, "Sb 5s": 0.022, "Sb 5p": 0.028, "O 2p": 0.33}}, "ground_state": {"method": "r²SCAN", "program": "our DFT code", "energy_above_hull_meV_per_atom": 70, "magnetic_order": "ferromagnetic"}, "notes_on_the_results": {"notes": ["Within 1.5 eV of the Fermi level the density of states, per eV and atom and averaged over about 0.1 eV, is highest (0.71) at −0.50 eV. It stays above half of that from −0.83 to +0.13 eV. Within 1.5 eV of the Fermi level it is lowest (0.000) at +1.25 eV."]}, "run_times": {"this_property": ["Our DFT code, r²SCAN single point with density of states (18 atoms, 256 k-points, 1,575-point k-mesh for the density of states, spin-polarised): 52 s on 16 vCPUs (AMD EPYC)."]}}